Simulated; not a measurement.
{"formula": "Mg2NiSi", "space_group": "P6_3/mmc", "property": "orbital make-up of the electronic states", "method": {"name": "r²SCAN, with Löwdin's projections of the states", "program": "our DFT code", "known_error": "In our tests on 61 crystals, our DFT code and VASP agreed within 0.05 eV on a centre and 1 point on a share nine times in ten, but another choice of orbitals often changes a share by 10 to 60% of itself, and typically moves a centre by 0.1 eV, or by 0.3 for an early metal's d and 0.7 for a metal's p."}, "notes": ["Our DFT code projects the states on free atoms' orbitals, made orthogonal by Löwdin's method, and our own script averages over energy, so counts and shares are approximate.", "A shell's centre is the mean energy of the middle 80% of its filled states, over all its element's atoms, and its marks are the means around their 10% and 90% points. Its count includes its share of the bonds, so a formally empty shell has one too.", "Energies are from the Fermi level, and states are counted down to −12 eV, or −17 for Si 3p. A shell may have gaps between its marks, so its centre is a mean and needn't be a level. Weight in a distant band can pull a mark far out, and the centre too.", "Densities of states are of both spins, and are converged to about 5%, except beside narrow peaks and in dips. Those at the Fermi level are averaged over about 0.1 eV, so beside a steep edge they take in its tail.", "The rest of the states lies in shells that aren't named, such as most elements' outer s, or in no orbital, as between the atoms. Most metals' empty p shells aren't projected on, so their neighbours' counts and shares take in part of that weight."], "structure": {"cell": {"a": 4.088, "c": 8.63}, "sites": [["Mg", "4f", "1/3", "2/3", 0.5887], ["Ni", "2c", "1/3", "2/3", 0.25], ["Si", "2b", 0, 0, 0.25]], "relaxed_in": "r²SCAN", "starting_structure": "a calculated one from the Alexandria database"}, "values": {"filled_shells": {"Ni 3d": {"electrons_per_atom": 9.0, "centre_eV": -2.58, "lower_mark_eV": -3.8, "upper_mark_eV": -1.6}, "Si 3p": {"electrons_per_atom": 3.9, "centre_eV": -3.7, "lower_mark_eV": -6.0, "upper_mark_eV": -1.1}}, "states_at_the_fermi_level_per_eV_per_atom": 0.36, "mean_states_per_eV_per_atom_in_ranges_from_the_fermi_level": {"−1.5 to 0 eV": 0.3, "−0.3 to 0 eV": 0.26, "0 to 0.3 eV": 0.36, "0 to 1.5 eV": 0.27}, "shares_at_the_fermi_level_percent": {"Si 3p": 36, "Ni 3d": 31, "the rest": 33}, "states_at_the_fermi_level_per_eV_per_atom_of_its_element": {"Ni 3d": 0.45, "Si 3p": 0.51}}, "ground_state": {"method": "r²SCAN", "program": "our DFT code", "energy_above_hull_meV_per_atom": 65, "magnetic_order": "none"}, "notes_on_the_results": {"notes": ["Within 1.5 eV of the Fermi level the density of states, per eV and atom and averaged over about 0.1 eV, is highest (0.72) at the lower end of that range. Within 1.5 eV of the Fermi level it is lowest (0.18) at −0.50 eV."]}, "run_times": {"this_property": ["Our DFT code, r²SCAN single point with density of states (8 atoms, 400 k-points, 2,888-point k-mesh for the density of states): 28 s on 4 vCPUs (AMD EPYC)."]}}